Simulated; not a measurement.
{"formula": "Cu3MnO6", "space_group": "P2_1/c", "property": "electric field gradients and quadrupole couplings", "method": {"name": "r²SCAN+U (U = 3 eV on Cu and 1.7 eV on Mn)", "program": "dft", "known_error": "In our tests on 74 crystals, none a known magnet or with a U, 83 quadrupole couplings lay typically 10% from the measured ones, but small ones can be far off, and in four salts with nearly degenerate d orbitals Fe's Mössbauer splittings were mostly 1.6 to 3 times too large."}, "notes": ["The gradients are for atoms at rest. Vzz is the tensor's principal value of largest size. A coupling is the size of eQVzz/h, for the isotope's tabulated quadrupole moment Q (Stone, IAEA, INDC(NDS)-0833, 2021). A site's number counts its element's sites in the structure's order.", "The gradients are those of the magnetic state, whose order, uneven filling of the orbitals or slight distortion can give a site a gradient or an asymmetry that the structure's symmetry forbids. Where it makes a site's atoms differ, the largest is given. An NQR line leaves out the hyperfine field of that order, which would split it.", "The remaining notes are on the crystal's structure and ground state.", "In our tests on ten oxides and oxychlorides of divalent Cu, the gap in r²SCAN with a U missed measured ones by 0.4 eV on average, and was from 1.0 too narrow to 0.4 too wide.", "r²SCAN+U can choose the wrong magnetic order, or give one to a crystal that really has none.", "Where Cu is beyond divalent, the gap and the moments can be false: r²SCAN with a U gave both to LaCuO₃, whose films are paramagnetic metals (Wang et al., arXiv:2504.07369, 2025)."], "caution": "Some of these results are doubtful; see the notes after them.", "values": {"sites": {"Cu1": {"Vzz_1e21_V_per_m2": -10.6, "asymmetry": 0.19, "Vzz_axis": "at 89° to its shortest bond (to O)", "isotope": "63Cu", "quadrupole_coupling_size_MHz": 56.5, "highest_NQR_line_MHz": 28.4}, "Cu2": {"Vzz_1e21_V_per_m2": -2.14, "asymmetry": 0.84, "Vzz_axis": "towards a neighbouring O", "isotope": "63Cu", "quadrupole_coupling_size_MHz": 11.4, "highest_NQR_line_MHz": 6.33}, "Mn": {"Vzz_1e21_V_per_m2": 4.99, "asymmetry": 0.95, "isotope": "55Mn", "quadrupole_coupling_size_MHz": 39.8, "highest_NQR_line_MHz": 10.6}, "O1": {"Vzz_1e21_V_per_m2": -3.07, "asymmetry": 0.68, "isotope": "17O", "quadrupole_coupling_size_MHz": 1.9, "highest_NQR_line_MHz": 0.531}, "O2": {"Vzz_1e21_V_per_m2": -4.11, "asymmetry": 0.94, "isotope": "17O", "quadrupole_coupling_size_MHz": 2.55, "highest_NQR_line_MHz": 0.68}, "O3": {"Vzz_1e21_V_per_m2": -6.48, "asymmetry": 0.39, "isotope": "17O", "quadrupole_coupling_size_MHz": 4.01, "highest_NQR_line_MHz": 1.17}}}, "structure": {"cell": {"a": 4.928, "b": 5, "c": 9.137, "beta": 120.99}, "sites": [["Cu", "2a", 0, 0, 0], ["Cu", "4e", 0.1983, 0.031, 0.7011], ["Mn", "2d", 0.5, 0, 0.5], ["O", "4e", 0.1514, 0.1782, 0.4765], ["O", "4e", 0.1958, 0.7112, 0.3782], ["O", "4e", 0.4377, 0.1376, 0.296]], "relaxed_in": "r²SCAN+U (U = 3 eV on Cu and 1.7 eV on Mn)", "starting_structure": "a calculated one from the Open Quantum Materials Database"}, "ground_state": {"method": "r²SCAN+U", "program": "dft", "energy_above_hull_meV_per_atom": 152, "magnetic_order": "ferrimagnetic", "kind_of_order_is_decided_in_this_method": false}, "notes_on_the_results": {"notes": ["By Löwdin's projections, Cu1's d orbitals hold 9.27 electrons, and dxy + dx²−y² − (dxz + dyz)/2 − dz² is −0.58, with z along the axis of Vzz; Cu2's d orbitals hold 9.11 electrons, and dxy + dx²−y² − (dxz + dyz)/2 − dz² is +0.01, with z along the axis of Vzz. These counts move charge from anions to cations, so they compare only between sites with like neighbours, and to about 0.03 electron. A positive imbalance makes Vzz more positive, but uneven p orbitals, which aren't counted, often outweigh it.", "Where the asymmetry is near 1, Vzz's sign and axis say little.", "The remaining notes are on the crystal's structure and ground state.", "The magnetic order is undecided, since the lowest states are too close to rank with confidence.", "The gap depends on the order: in r²SCAN+U and on the same k-points, another state, with opposed spins and no net moment, has a gap that is 0.35 eV wider.", "The electrons with a U may settle in several states, and this is the lowest that a search found in this cell."]}, "run_times": {"this_property": ["r²SCAN+U single point with electric field gradients (20 atoms, 480 k-points, spin-polarised): 82 s on 16 vCPUs (AMD EPYC).", "r²SCAN+U single point (20 atoms, 480 k-points, spin-polarised): 1.8 min on 16 vCPUs (AMD EPYC).", "Together these used 50 vCPU-minutes."]}}